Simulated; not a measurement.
{"formula": "ScNi9Ge2", "space_group": "P4/mmm", "property": "Bader charges", "method": {"name": "r²SCAN, with Bader's analysis of the density", "program": "our DFT code", "known_error": "In our tests on over 100 crystals, our DFT code's and VASP's mean charges of an element differed by 0.01 e in the median, and by about 0.3 e at most, in perchlorates, where our DFT code's match a calculation with all the electrons."}, "notes": ["Sites are numbered by element in the order of the structure's list, and are given only where an element's atoms differ by 0.05 e or more.", "A Bader charge is not an oxidation state: in a salt it's usually smaller, and in an alloy it also counts how the atoms share the space.", "Our own script averages the atoms' charges, and gives any maximum of the density on a bond between two like atoms of a non-metal or metalloid to those atoms.", "Electrons between the atoms, as in an electride, count as an atom's unless the density has a maximum there."], "caution": "The crystal's structure or ground state is in some doubt; see the notes after the results.", "values": {"mean_charges_e": {"Sc": 1.5, "Ni": -0.21, "Ge": 0.21}, "charges_of_unlike_sites_e": {"Ni1": -0.51, "Ni2": -0.08, "Ni3": -0.06, "Ni4": -0.28}, "mean_basin_volumes_Å3": {"Sc": 9.2, "Ni": 11.5, "Ge": 12.4}}, "structure": {"cell": {"a": 3.598, "c": 10.63}, "sites": [["Sc", "1a", 0, 0, 0], ["Ni", "1c", 0.5, 0.5, 0], ["Ni", "2e", 0, 0.5, 0.5], ["Ni", "2h", 0.5, 0.5, 0.3398], ["Ni", "4i", 0, 0.5, 0.1783], ["Ge", "2g", 0, 0, 0.3367]], "relaxed_in": "r²SCAN", "starting_structure": "a calculated one from the Alexandria database"}, "ground_state": {"method": "r²SCAN", "program": "our DFT code", "energy_above_hull_meV_per_atom": 30, "magnetic_order": "ferromagnetic", "kind_of_order_is_decided_in_this_method": false}, "notes_on_the_results": {"notes": ["The remaining notes are on the crystal's structure and ground state.", "The magnetic order is undecided, since the lowest states are too close to rank with confidence. DFT often gives a metal weak moments that the real one lacks, so this one's may not be real."]}, "run_times": {"this_property": ["Our DFT code, r²SCAN single point with Bader charges (12 atoms, 600 k-points, spin-polarised): 58 s on 16 vCPUs (AMD EPYC)."]}}